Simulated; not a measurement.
{"formula": "NiRhIn2", "space_group": "P4/mmm", "property": "relaxed structure and formation energy", "method": {"name": "r²SCAN", "program": "dft", "known_error": "On alloys and other crystals with few anions or none in our tests, it missed measured formation enthalpies by 0.05 eV per atom and volumes by 1.5% on average. Its competing phases and elements may have used any of our builds. Put on one zero, their energies agreed within 0.13 meV per atom in nine of ten, but about one magnetic run in fifty ended in another state."}, "notes": ["A learned potential took the relaxation's first steps, and DFT finished it. No distortion of lower symmetry was looked for, except any that an order of spins or orbitals brings, so the crystal may be unstable against one.", "The hull is built from a list of measured and predicted phases of these elements, in the same method. Most of those were relaxed by a learned potential and then loosely by DFT, which in a few left the potential's cell as it was.", "In our tests the cohesive energies of 22 transition metals missed by 0.4 eV per atom on average, and a compound carries its elements' errors in proportion.", "The states at the Fermi level are averaged over about 0.1 eV.", "The formation energy is relative to ferromagnetic fcc Ni, fcc Rh and tetragonal In.", "Our list of phases has no other structure of this formula, so none was compared."], "structure": {"cell": {"a": 4.532, "c": 3.1}, "sites": [["Ni", "1a", 0, 0, 0], ["Rh", "1c", 0.5, 0.5, 0], ["In", "2e", 0, 0.5, 0.5]], "relaxed_in": "r²SCAN", "before_relaxation": {"source": "a calculated one from the Alexandria database", "space_group": "P4/mmm", "cell": {"a": 4.601, "c": 3.119}, "sites": [["Ni", "1a", 0, 0, 0], ["Rh", "1c", 0.5, 0.5, 0], ["In", "2e", 0, 0.5, 0.5]]}}, "values": {"formation_energy_eV_per_atom": -0.288, "energy_above_hull_meV_per_atom": 83, "cohesive_energy_eV_per_atom": 4.01, "band_gap_eV": 0.0, "states_at_fermi_level_per_eV_per_atom": 0.58, "unenhanced_sommerfeld_coefficient_mJ_per_K2_per_mol_of_atoms": 1.36, "density_g_per_cm3": 10.2, "volume_Å3_per_atom": 15.92, "magnetic_order": "none", "dimensions_of_bonding": 3, "is_polar": false, "nearest_neighbours_Å": {"Ni–In": 2.75, "Rh–In": 2.75}, "neighbours": {"Ni": "8 In at 2.75 Å, 2 Ni at 3.10 Å and 4 Rh at 3.20 Å", "Rh": "8 In at 2.75 Å, 2 Rh at 3.10 Å and 4 Ni at 3.20 Å", "In": "4 Ni at 2.75 Å, 4 Rh at 2.75 Å and 6 In (2 at 3.10 and 4 at 3.20 Å)"}, "lowest_mixture_of_other_formulas": [{"formula": "Rh5In6", "space_group": "P-3m1", "share_of_atoms": 0.55, "formation_energy_eV_per_atom": -0.512, "structure_is_from": "our own calculations"}, {"formula": "NiIn", "space_group": "P6/mmm", "share_of_atoms": 0.4, "formation_energy_eV_per_atom": -0.222, "structure_is_from": "the Materials Project"}, {"formula": "Ni", "share_of_atoms": 0.05}], "energy_above_that_mixture_meV_per_atom": 83}, "notes_on_the_results": {"notes": ["No lower state came from starting with parallel or opposed spins."]}, "run_times": {"relaxation_and_ground_state": ["The learned potential PET-OMat, first guess at the structure, which DFT may not use (4 atoms): 7 s on 4 vCPUs (AMD EPYC).", "r²SCAN single point, 10 runs: from 4 s (4 atoms, 504 k-points, light settings) to 24 s (8 atoms, 252 k-points, spin-polarised, light settings) on 4 vCPUs (Intel Xeon), summing to 2.0 min.", "r²SCAN relaxation (4 atoms, 588 k-points, 10 steps): 17 s on 4 vCPUs (Intel Xeon).", "r²SCAN relaxation (4 atoms, 3,328 k-points, 9 steps): 14 s on 16 vCPUs (Intel Xeon).", "r²SCAN single point with band energies (4 atoms, 648 k-points, bands at 301 k-points): 10 s on 4 vCPUs (Intel Xeon).", "Together these used 14 vCPU-minutes."]}}